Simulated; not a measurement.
{"formula": "RbC3O3N7", "space_group": "Pca2_1", "property": "refractive index and optical absorption", "method": {"name": "r²SCAN by independent particles, moved to HSE06's gap, without excitons, local fields, phonons or spin–orbit coupling", "program": "dft", "known_error": "In our tests on 54 crystals with direct gaps over 1.2 eV, it missed the refractive index measured below the gap by 3% on average, while Abbe numbers were about a quarter too high, and absorption near the edge was often only half the measured."}, "notes": ["Local fields, which are strong in a molecule or a molecular ion, would lower the index most along its bonds, and can halve the birefringence, though they hardly changed a carbonate's.", "The onsets share the error of HSE06's gap. In our tests on 150 semiconductors to which it gave 1 to 4 eV, HSE06 missed the measured gap by 0.3 eV on average, and was up to about 1 eV too narrow in ionic ones.", "Coordinates of k are in the reciprocal axes of the conventional cell.", "The remaining notes are on the crystal's structure and ground state.", "The gap in r²SCAN is typically 20 to 30% too narrow, by our tests."], "values": {"refractive_index_at_long_wavelengths": 1.74, "electronic_permittivity": 3.03, "refractive_index_at_589_nm": 1.79, "refractive_index_at_589_nm_by_polarisation": {"along a": 1.8, "along b": 1.85, "along c": 1.7}, "birefringence_at_long_wavelengths": 0.136, "birefringence_at_589_nm": 0.153, "abbe_number": 21, "onset_of_direct_absorption_at_1_per_μm_eV": 3.45, "onset_above_band_gap_eV": 0.01, "onset_of_direct_absorption_at_10_per_μm_eV": 4.77, "direct_absorption_at_589_nm_per_μm": 0, "efficiency_of_an_ideal_solar_cell_0.5_μm_thick_by_direct_absorption_percent": 1.4}, "structure": {"cell": {"a": 10.281, "b": 10.024, "c": 7.4}, "sites": [["Rb", "4a", 0.088, 0.1255, 0], ["C", "4a", 0.0268, 0.6152, 0], ["C", "4a", 0.1501, 0.6345, 0.9158], ["C", "4a", 0.2082, 0.7505, 0.8322], ["O", "4a", 0.1165, 0.2366, 0.3785], ["O", "4a", 0.1342, 0.4397, 0.0336], ["O", "4a", 0.1383, 0.2896, 0.6609], ["N", "4a", 0.0191, 0.4976, 0.0724], ["N", "4a", 0.0839, 0.2964, 0.5148], ["N", "4a", 0.1428, 0.8563, 0.7688], ["N", "4a", 0.1494, 0.8843, 0.2372], ["N", "4a", 0.1629, 0.7655, 0.3142], ["N", "4a", 0.2154, 0.5235, 0.9396], ["N", "4a", 0.2348, 0.9386, 0.7098]], "relaxed_in": "r²SCAN", "starting_structure": "a measured one from the Crystallography Open Database"}, "ground_state": {"method": "r²SCAN", "program": "dft", "energy_above_hull_meV_per_atom": 703, "magnetic_order": "none"}, "notes_on_the_results": {"notes": ["Every transition is moved up by 0.93 eV, which makes the least direct gap 3.45 eV, as in HSE06. That is also its band gap, to within 0.02 eV.", "The transition across r²SCAN's least direct gap, at the zone-boundary point k = (0, 0.5, 0), is forbidden or nearly so: its Kane energy 2|p|²/m is under 0.01 eV. The first transition at that point whose mean Kane energy is 1 eV or more lies 1.48 eV higher.", "Some polarisation reaches 1 per μm at 3.45 eV, and at 3.67 eV all of them do, a spread of 0.22 eV. By axis, it is first reached at 3.45 eV along a, 3.63 eV along b and 3.67 eV along c.", "Up to 10 eV, the mean ε₂, smoothed by 0.1 eV, has 6 peaks, of which the lowest in energy and the most prominent are 0.69 at 3.8 eV, 3.1 at 4.9 eV, 3.0 at 5.8 eV and 3.8 at 6.9 eV."]}, "run_times": {"this_property": ["HSE06 single point with band energies (56 atoms, 3×3×3 k-mesh, bands at 7 k-points): 56 s on 32 vCPUs (AMD EPYC).", "r²SCAN single point with independent-particle optics (56 atoms, 24 k-points, 12-point k-mesh for the optics, 312 bands, k·p interpolation between the k-points): 2.7 min on 16 vCPUs (Intel Xeon).", "r²SCAN single point with independent-particle optics (56 atoms, 24 k-points, 1 k-point for the optics, 87 empty bands): 42 s on 16 vCPUs (AMD EPYC).", "Together these used 84 vCPU-minutes."]}}